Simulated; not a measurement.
{"material": "amorphous SiO₂/largely crystalline HfO₂ with an oxide layer of 50% Ca and 50% Y", "family": "dipole layers between amorphous silica and largely crystalline hafnia", "design": {"dopant": "Ca", "codopant": "Y", "share": 50}, "added_cations_1e14_per_cm2": {"Ca": 3.63, "Y": 3.63}, "method": "Learned potentials made this structure. NEP89 quenched the two films, and PET-MAD relaxed them, and then, with every mass set to 25 u, melted the middle of the stack at 5000 K, held it at 3200 K for 4.5 ps, cooled it to 1400 K in 9 ps and then to 100 K, and relaxed it. r²SCAN at 500 eV (PAW, Γ point, dipole correction) then relaxed it for up to 12 steps, towards 0.12 eV/Å. Atoms tagged 0 stayed where the potentials put them, and those tagged 2 moved as one body. The undoped stacks' and crystalline oxides' values were calculated beforehand in the DFT code, with the same PAW files. A threshold shift is the vacuum step of a blank, which is the same stack with a layer of HfO₂, less this stack's.", "check_against_measurements": "This method missed its check: for six elements, differences between mean shifts were 0.32 V off, where 0.25 was allowed and predicting no change gives 0.44. That supports a large change's direction, and not its size. The other quantities are unchecked. No measured shift was compared for Ca. Measured with Y alone, in other stacks: −0.14 V for 0.1 nm of its oxide, and −0.22 V for 0.7 nm (Zheng et al., IEEE Transactions on Electron Devices, 2022).", "limits": "There is no silicon channel, gate metal or fixed charge, and the layer was put at the interface by hand. The potentials have no explicit long-range electrostatics. PET-MAD's energies favour large dipoles more than r²SCAN's do, so it probably exaggerates differences between layers. The slab's free faces can set its gap. The melt's height is fixed by an assumed volume for each oxide, which the added thickness mostly repeats.", "note": "This is one small glass. Its step scatters from glass to glass by 0.6 to 1.2 V, depending on the layer, so only the mean of many is a prediction. A state's shares are as the DFT code divides it among the atoms, and another division would give other shares.", "zero_of_the_shifts": "The blank only adds HfO₂ to HfO₂, which should shift nothing, yet its vacuum step lies 0.26 ± 0.05 V from that of the stack with no layer, for an unknown cause. So the zero of these shifts is unsure by about that much, and those from the blank were mostly more negative than the measured ones.", "threshold_shift_of_all_cells_V": {"mean": -0.735, "standard_error": 0.08, "cells": 128, "mean_from_the_stack_with_no_layer": -0.47}, "r2SCAN": {"vacuum_step_hafnia_less_silica_eV": -0.546, "slab_gap_eV": 3.94, "highest_filled_state_shares": {"O": 0.94, "Si": 0.0, "Hf": 0.04, "Ca": 0.01, "Y": 0.01}, "lowest_empty_state_shares": {"O": 0.6, "Si": 0.06, "Hf": 0.09, "Ca": 0.07, "Y": 0.18}, "threshold_shift_V": -0.453, "largest_force_left_eV_per_angstrom": 0.074, "dopants": {"Ca": {"effective_coordination_number": 5.26, "oxygen_bond_angstrom": 2.376, "share_of_its_oxygens_on_Si": 0.55, "share_of_its_oxygens_on_Hf": 0.55}, "Y": {"effective_coordination_number": 4.76, "oxygen_bond_angstrom": 2.222, "share_of_its_oxygens_on_Si": 0.47, "share_of_its_oxygens_on_Hf": 0.58}}, "Si_O_Si_bridges": 41, "oxygens_on_one_Si": 14, "O_O_bonds": 0}, "structure_from_the_learned_potentials": {"cell_angstrom": [10.5, 10.5, 29.0], "elements": "O O Si Si Si Si O Si O O O Si O O O O O O O O Si Si Si Si O O O O O O O Si O O O O O O Si O Si O O O Si Si Si Si O O Si Si Si O O O Si O O O O O O Si Si Si O O O O O O Hf O O O Hf O Hf O O Hf Hf O Hf O O O O Hf O Hf Hf O O O O O O O O O O O O O O O O Hf O O Hf Hf O Hf O O O O Hf Hf Hf O Hf Hf Hf Hf O O O O O O Hf O O O O Hf Hf O O Hf Ca O O O Y Ca O O Ca O Y Y O O Ca O Y O", "tags": "010000111110011101010010010000100010011011011011111011111011000100110000112111222221222122211122112221212111111212222112121212211211222112112121111111111111111111", "positions_angstrom": [[1.488, 1.186, 6.925], [4.224, 1.176, 10.334], [5.208, 3.607, 6.269], [2.001, 6.512, 8.49], [0.108, 1.765, 7.62], [2.524, 10.424, 6.699], [8.859, 3.869, 14.574], [0.236, 1.298, 13.309], [0.736, 5.288, 14.863], [8.78, 2.718, 11.019], [5.965, 2.175, 11.945], [10.142, 4.735, 7.919], [2.964, 9.984, 8.218], [2.802, 8.509, 14.056], [6.561, 10.351, 10.633], [9.233, 0.777, 13.648], [0.076, 7.246, 5.126], [0.357, 8.194, 13.122], [6.92, 10.474, 6.138], [1.252, 0.093, 13.742], [5.449, 0.636, 6.472], [6.545, 5.991, 6.411], [4.011, 6.947, 16.552], [3.738, 6.014, 6.134], [5.057, 3.62, 7.886], [6.752, 3.979, 9.91], [7.717, 6.801, 5.655], [5.443, 2.107, 5.792], [2.614, 6.814, 5.301], [1.752, 9.341, 5.767], [2.241, 7.312, 9.837], [5.653, 4.68, 8.949], [9.348, 0.839, 7.11], [1.266, 7.563, 7.494], [7.893, 8.066, 10.673], [9.539, 5.99, 7.099], [3.376, 6.123, 7.719], [3.8, 7.169, 11.762], [8.271, 4.167, 10.398], [9.103, 8.836, 6.24], [5.451, 0.747, 11.431], [0.12, 1.76, 9.222], [10.342, 3.314, 7.139], [0.431, 1.428, 11.704], [4.62, 5.765, 11.518], [9.23, 7.217, 6.055], [10.426, 3.854, 14.976], [7.636, 6.827, 11.77], [4.53, 5.251, 9.97], [9.154, 4.421, 9.11], [9.795, 1.48, 10.576], [4.172, 0.146, 9.097], [3.183, 8.288, 10.736], [3.966, 4.709, 12.54], [8.474, 5.45, 11.379], [4.312, 9.168, 9.968], [1.669, 9.118, 13.106], [7.96, 9.428, 8.335], [0.292, 3.117, 16.406], [9.071, 0.024, 10.48], [6.523, 4.466, 5.843], [3.907, 4.44, 5.706], [3.986, 0.092, 5.952], [7.836, 9.557, 9.984], [1.427, 7.761, 5.877], [8.323, 10.082, 6.908], [2.229, 9.282, 11.582], [4.781, 6.256, 15.325], [5.176, 6.732, 5.944], [1.083, 5.178, 8.53], [6.45, 5.825, 8.061], [5.37, 0.556, 8.091], [7.738, 1.56, 19.566], [3.214, 3.493, 16.678], [7.596, 4.275, 22.052], [2.387, 8.12, 19.797], [1.945, 1.821, 16.756], [9.634, 2.568, 19.38], [7.597, 8.056, 23.431], [0.601, 6.81, 21.85], [4.096, 4.281, 22.062], [5.847, 5.392, 22.335], [4.094, 8.059, 23.437], [3.303, 1.369, 15.155], [5.847, 0.148, 22.344], [0.596, 4.28, 22.061], [9.346, 1.51, 23.824], [5.724, 5.688, 20.268], [2.345, 1.515, 23.831], [4.096, 2.811, 23.455], [5.846, 1.512, 23.822], [0.816, 6.891, 19.747], [7.373, 7.048, 19.692], [1.711, 2.691, 18.687], [2.346, 9.207, 23.868], [2.346, 3.96, 23.874], [5.869, 0.468, 20.216], [2.431, 0.531, 20.256], [9.343, 3.956, 23.873], [0.599, 9.534, 22.052], [4.089, 1.562, 21.868], [5.661, 8.218, 19.608], [2.345, 6.765, 23.815], [4.738, 0.155, 12.772], [7.595, 1.558, 21.866], [0.628, 0.446, 17.756], [8.026, 8.499, 18.524], [7.48, 3.552, 19.527], [9.348, 5.988, 20.084], [5.075, 2.194, 16.384], [2.394, 6.85, 16.285], [4.084, 6.81, 21.851], [9.486, 9.613, 17.766], [0.598, 8.057, 23.436], [5.848, 9.203, 23.863], [2.346, 0.153, 22.349], [7.596, 9.53, 22.045], [6.134, 6.238, 11.779], [0.711, 2.715, 13.944], [4.094, 9.534, 22.052], [0.304, 6.799, 16.433], [0.596, 2.81, 23.456], [4.166, 1.498, 19.635], [9.347, 6.76, 23.803], [0.581, 1.256, 19.688], [9.346, 5.391, 22.335], [2.346, 5.397, 22.34], [4.068, 7.141, 19.842], [7.228, 5.803, 18.186], [5.849, 3.957, 23.874], [8.089, 0.56, 17.859], [4.088, 3.533, 19.427], [5.844, 6.763, 23.802], [0.598, 1.562, 21.869], [7.596, 2.808, 23.452], [2.388, 5.546, 20.182], [0.185, 7.984, 18.206], [9.345, 9.201, 23.861], [5.581, 2.914, 14.524], [5.9, 4.261, 18.668], [9.348, 0.147, 22.344], [4.134, 6.04, 18.015], [7.594, 6.804, 21.848], [2.589, 4.437, 18.346], [6.066, 9.773, 17.937], [7.929, 7.382, 13.247], [0.822, 5.508, 18.134], [5.852, 2.029, 18.365], [4.097, 2.554, 13.202], [7.097, 5.444, 15.481], [5.91, 0.44, 15.884], [4.521, 8.474, 16.738], [2.803, 6.17, 14.046], [9.181, 5.78, 16.522], [4.324, 9.882, 14.884], [9.134, 9.025, 13.925], [3.617, 0.987, 17.723], [9.411, 0.115, 20.141], [7.552, 2.382, 13.576], [6.149, 3.914, 16.747], [9.212, 4.487, 18.34], [9.726, 8.659, 15.945]]}, "structure_after_r2SCAN": {"cell_angstrom": [10.5, 10.5, 29.0], "elements": "O O Si Si Si Si O Si O O O Si O O O O O O O O Si Si Si Si O O O O O O O Si O O O O O O Si O Si O O O Si Si Si Si O O Si Si Si O O O Si O O O O O O Si Si Si O O O O O O Hf O O O Hf O Hf O O Hf Hf O Hf O O O O Hf O Hf Hf O O O O O O O O O O O O O O O O Hf O O Hf Hf O Hf O O O O Hf Hf Hf O Hf Hf Hf Hf O O O O O O Hf O O O O Hf Hf O O Hf Ca O O O Y Ca O O Ca O Y Y O O Ca O Y O", "tags": "010000111110011101010010010000100010011011011011111011111011000100110000112111222221222122211122112221212111111212222112121212211211222112112121111111111111111111", "positions_angstrom": [[1.488, 1.186, 6.925], [4.308, 1.148, 10.355], [5.208, 3.607, 6.269], [2.001, 6.512, 8.49], [0.108, 1.765, 7.62], [2.524, 10.424, 6.699], [9.229, 4.071, 14.522], [0.503, 1.441, 13.294], [1.173, 5.47, 14.762], [8.828, 2.743, 11.021], [6.154, 2.157, 11.93], [10.142, 4.735, 7.919], [2.964, 9.984, 8.218], [3.025, 8.665, 14.069], [6.63, 10.302, 10.636], [9.527, 0.885, 13.71], [0.076, 7.246, 5.126], [0.542, 8.433, 13.144], [6.92, 10.474, 6.138], [1.621, 0.314, 13.647], [5.449, 0.636, 6.472], [6.545, 5.991, 6.411], [4.546, 7.174, 16.528], [3.738, 6.014, 6.134], [5.057, 3.62, 7.886], [6.761, 3.996, 9.918], [7.717, 6.801, 5.655], [5.443, 2.107, 5.792], [2.614, 6.814, 5.301], [1.752, 9.341, 5.767], [2.267, 7.318, 9.833], [5.653, 4.68, 8.949], [9.348, 0.839, 7.11], [1.266, 7.563, 7.494], [8.078, 8.086, 10.666], [9.539, 5.99, 7.099], [3.376, 6.123, 7.719], [3.871, 7.201, 11.737], [8.286, 4.178, 10.402], [9.103, 8.836, 6.24], [5.568, 0.749, 11.436], [0.152, 1.787, 9.212], [10.342, 3.314, 7.139], [0.535, 1.54, 11.674], [4.753, 5.843, 11.491], [9.23, 7.217, 6.055], [10.804, 4.073, 14.906], [7.783, 6.877, 11.774], [4.562, 5.295, 9.967], [9.136, 4.434, 9.094], [9.863, 1.52, 10.59], [4.172, 0.146, 9.097], [3.249, 8.297, 10.695], [4.197, 4.788, 12.559], [8.531, 5.443, 11.398], [4.372, 9.139, 9.886], [1.907, 9.28, 13.102], [7.96, 9.428, 8.335], [0.69, 3.386, 16.363], [9.142, 0.066, 10.478], [6.523, 4.466, 5.843], [3.907, 4.44, 5.706], [3.986, 0.092, 5.952], [7.925, 9.569, 9.986], [1.427, 7.761, 5.877], [8.323, 10.082, 6.908], [2.372, 9.347, 11.539], [5.321, 6.571, 15.262], [5.176, 6.732, 5.944], [1.083, 5.178, 8.53], [6.45, 5.825, 8.061], [5.37, 0.556, 8.091], [8.322, 1.812, 19.514], [3.683, 3.782, 16.6], [8.219, 4.587, 21.998], [2.995, 8.39, 19.714], [2.369, 2.135, 16.726], [10.195, 2.821, 19.375], [8.22, 8.368, 23.376], [1.225, 7.121, 21.795], [4.72, 4.593, 22.007], [6.47, 5.704, 22.281], [4.718, 8.371, 23.382], [3.624, 1.591, 15.138], [6.47, 0.46, 22.289], [1.22, 4.592, 22.007], [9.969, 1.822, 23.769], [6.333, 5.956, 20.201], [2.969, 1.827, 23.776], [4.719, 3.123, 23.4], [6.47, 1.824, 23.767], [1.416, 7.179, 19.687], [7.98, 7.287, 19.623], [2.199, 3.029, 18.646], [2.97, 9.519, 23.813], [2.97, 4.272, 23.82], [6.474, 0.747, 20.16], [3.03, 0.839, 20.203], [9.966, 4.267, 23.818], [1.222, 9.846, 21.997], [4.712, 1.874, 21.814], [6.271, 8.48, 19.543], [2.968, 7.077, 23.76], [4.899, 0.178, 12.798], [8.218, 1.869, 21.812], [1.174, 0.725, 17.714], [8.599, 8.742, 18.446], [8.042, 3.795, 19.447], [9.941, 6.267, 20.026], [5.509, 2.45, 16.349], [2.93, 6.984, 16.283], [4.708, 7.122, 21.796], [10.048, 9.87, 17.711], [1.222, 8.369, 23.381], [6.472, 9.515, 23.808], [2.97, 0.465, 22.294], [8.22, 9.842, 21.99], [6.246, 6.394, 11.697], [1.003, 2.867, 13.89], [4.718, 9.846, 21.997], [0.819, 7.043, 16.382], [1.22, 3.122, 23.401], [4.759, 1.784, 19.591], [9.971, 7.072, 23.749], [1.164, 1.531, 19.657], [9.97, 5.703, 22.281], [2.969, 5.709, 22.285], [4.679, 7.419, 19.784], [7.818, 6.041, 18.11], [6.473, 4.269, 23.819], [8.648, 0.815, 17.793], [4.656, 3.802, 19.353], [6.468, 7.075, 23.747], [1.221, 1.874, 21.814], [8.22, 3.12, 23.397], [2.986, 5.836, 20.12], [0.774, 8.261, 18.132], [9.968, 9.512, 23.806], [5.892, 3.128, 14.452], [6.469, 4.527, 18.592], [9.971, 0.459, 22.29], [4.743, 6.274, 17.965], [8.218, 7.116, 21.793], [3.147, 4.73, 18.293], [6.627, 10.031, 17.872], [8.132, 7.42, 13.247], [1.366, 5.783, 18.089], [6.405, 2.269, 18.28], [4.357, 2.667, 13.217], [7.627, 5.683, 15.433], [6.274, 0.66, 15.767], [4.958, 8.723, 16.758], [3.248, 6.315, 14.079], [9.73, 6.006, 16.454], [4.562, 10.072, 14.946], [9.309, 9.137, 13.96], [4.11, 1.332, 17.679], [10.008, 0.371, 20.086], [7.836, 2.521, 13.582], [6.612, 4.168, 16.659], [9.809, 4.712, 18.292], [10.179, 8.88, 15.901]]}, "run_times": ["melt and quench of 2 cells with the learned potential PET-MAD, 64 runs (162 atoms): 2,284 to 5,014 s each on 4 vCPUs (AMD EPYC, Intel Xeon).", "r²SCAN relaxation, 128 runs (162 atoms): 101 to 951 s each on 16 vCPUs (AMD EPYC, Intel Xeon).", "HSE06 single point, 4 runs (162 atoms): 421 to 576 s each on 16 vCPUs (AMD EPYC)."]}